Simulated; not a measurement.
{"material": "amorphous Ti₆₆Ga₃₄ oxide", "family": "optical oxide films and glasses", "design": {"base": "Ti", "second": "Ga", "second_percent": 34, "third": null, "third_percent": 0, "fourth": null, "fourth_percent": 0}, "nominal_atomic_percent": {"Ga": 12.01, "O": 64.66, "Ti": 23.32}, "method": "One cell of this glass, which learned potentials quenched from the melt and DFT then relaxed. One cell's values scatter about the glass's. Springs kept the hot anions from pairing. So fast a quench leaves more disorder than a real glass has, and the composition may really crystallise or unmix. VASP then calculated the cells in r²SCAN+rVV10 at one k-point, without spin. A cell counts as relaxed if no force is over 0.15 eV/Å. A learned potential proposes how the ions follow a strain or a field, and directions in which it slides are pinned. That can leave one cell's modulus a fifth too high. The moduli are Voigt's averages, an upper bound. Neighbours are counted within 1.32 times the cation's usual distance to its three nearest anions, and their means are over the cations. The mean bond length averages each kind of bond's median. The formation energy is from the elements' crystals and molecules, whose runs had their own cutoff and k-meshes, with no correction. The electrons' responses are plain r²SCAN's. The spectrum is of independent electrons on a finer mesh, with the empty bands raised by HSE06's shift. Tauc's line is fitted where α is 30,000 to 200,000 per cm, and no gap is given where it ends well below the cells' lowest transitions. The index is at 633 nm, from ε∞ in a finite field, with that spectrum's dispersion.", "check_against_measurements": {"summary": "Against measurements on dense films and bulk glasses of oxides and oxynitrides, this method's mean error, and its root-mean-square error in a change, were: density 1% low and 5% (45 cases); Young's modulus 18% low and 21% (29 cases); index 1% high and 3% (34 cases); dielectric constant κ 3% low and 37% (76 cases); Tauc gap 13% low and 23% (31 cases, and 1 with no value). Over amorphous materials of all sorts, they were 1% high and 2% for 50 bond lengths, and 1% high and 13% for 53 coordination numbers. No formation energy or thermal conductivity was compared.", "properties": {"density": {"bar": "met", "least_change_taken_as_resolved": "12%"}, "Young's modulus": {"bar": "missed, with an error in a change of 21% (23% among films), against a bar of 11% and 64% for predicting no change", "least_change_taken_as_resolved": "26%"}, "refractive index": {"bar": "missed, with an error in a change of 4.1% among films, against a bar of 3.5% and 19% for predicting no change", "least_change_taken_as_resolved": "7%"}, "dielectric constant κ": {"bar": "missed, with an error in a change of 37% (45% among films), against a bar of 15% and 90% for predicting no change", "least_change_taken_as_resolved": "57%"}, "Tauc gap": {"bar": "missed, with an error in a change of 23%, against a bar of 9% and 39% for predicting no change", "least_change_taken_as_resolved": "26%"}, "mean bond length": {"bar": "missed, with an error in a change of 2.7% among films, against a bar of 2% and 22% for predicting no change", "least_change_taken_as_resolved": "4%"}, "mean coordination number": {"bar": "missed, with an error in a change of 13% (15% among films), against a bar of 10% and 69% for predicting no change", "least_change_taken_as_resolved": "17%"}}}, "atoms_in_the_cell": {"Ga": 12, "O": 64, "Ti": 23}, "density_g_per_cm3": 4.358, "youngs_modulus_gpa": 134.539, "mean_coordination": 5.4, "mean_bond_length_angstrom": 1.936, "formation_energy_ev_per_atom": -2.896, "bulk_modulus_gpa": 117.538, "shear_modulus_gpa": 51.381, "failures": [], "structure_from_the_learned_potential": {"cubic_cell_side_angstrom": 10.411, "positions_angstrom": {"Ga": [[0.196, 9.057, 9.824], [7.212, 1.901, 7.839], [10.317, 6.676, 7.634], [5.167, 6.539, 1.568], [0.064, 1.052, 8.074], [6.14, 2.702, 2.965], [7.72, 6.313, 3.522], [1.567, 4.012, 8.093], [4.457, 1.592, 4.991], [2.502, 2.36, 2.26], [2.779, 0.73, 10.193], [8.988, 4.716, 5.363]], "O": [[9.471, 9.625, 0.899], [4.741, 4.917, 6.671], [1.468, 4.311, 6.215], [6.912, 9.28, 6.603], [2.808, 1.821, 4.015], [3.528, 6.696, 9.434], [4.143, 10.184, 5.719], [0.25, 2.839, 8.817], [3.577, 0.618, 8.504], [5.322, 2.571, 9.243], [5.882, 8.237, 1.499], [4.627, 8.576, 7.9], [9.774, 3.083, 4.942], [7.792, 0.707, 4.63], [5.961, 5.874, 3.11], [9.78, 9.686, 5.51], [10.254, 1.288, 3.514], [4.561, 0.283, 0.614], [6.166, 6.332, 8.286], [2.854, 2.484, 0.411], [3.654, 9.283, 2.951], [0.269, 6.819, 5.763], [1.884, 0.599, 1.631], [5.318, 3.411, 4.458], [2.733, 6.544, 7.024], [9.62, 4.382, 1.251], [0.988, 7.977, 8.526], [9.898, 2.044, 1.192], [1.871, 8.457, 0.639], [5.983, 9.036, 3.966], [3.325, 3.876, 8.678], [6.998, 0.082, 1.365], [8.831, 1.53, 7.062], [9.286, 5.001, 7.097], [9.27, 5.206, 3.578], [7.914, 2.947, 2.971], [3.71, 3.979, 2.056], [1.079, 0.302, 9.487], [5.807, 2.682, 1.157], [8.306, 7.025, 1.859], [4.839, 7.155, 5.506], [8.573, 7.295, 7.748], [6.796, 3.69, 7.51], [5.618, 1.611, 6.693], [8.546, 7.888, 4.272], [9.372, 9.859, 8.483], [7.412, 8.305, 9.826], [6.488, 0.255, 8.727], [0.861, 1.399, 6.335], [0.555, 9.212, 3.066], [0.927, 6.728, 2.951], [8.335, 4.7, 9.569], [7.97, 2.045, 9.723], [5.306, 1.073, 3.341], [2.295, 8.021, 4.688], [7.208, 5.442, 5.252], [3.339, 2.567, 6.281], [1.271, 3.633, 3.114], [0.867, 5.522, 8.765], [3.429, 6.82, 2.168], [5.201, 5.229, 0.321], [10.153, 7.178, 0.155], [3.239, 5.309, 4.337], [1.577, 5.482, 0.877]], "Ti": [[7.759, 8.648, 1.051], [2.088, 6.199, 5.507], [4.403, 3.664, 0.114], [4.665, 3.259, 7.472], [7.48, 9.344, 4.922], [4.857, 10.325, 7.582], [0.11, 0.417, 1.917], [2.14, 8.257, 2.414], [7.627, 5.27, 8.039], [2.464, 5.181, 2.539], [5.246, 9.951, 2.183], [1.666, 2.687, 5.289], [1.815, 6.775, 9.877], [7.877, 8.91, 8.165], [5.29, 5.249, 4.911], [10.088, 6.148, 1.569], [9.639, 3.192, 2.847], [9.401, 1.207, 5.293], [4.484, 6.795, 7.827], [9.322, 3.247, 10.12], [6.288, 1.251, 0.035], [4.136, 8.636, 4.763], [0.003, 8.3, 4.584]]}}, "structure_relaxed_by_dft": {"cubic_cell_side_angstrom": 10.411, "positions_angstrom": {"Ga": [[0.169, 9.052, 9.823], [7.214, 1.887, 7.825], [10.318, 6.662, 7.629], [5.158, 6.533, 1.564], [0.051, 1.053, 8.081], [6.137, 2.701, 2.964], [7.722, 6.314, 3.529], [1.576, 4.006, 8.113], [4.457, 1.613, 5.001], [2.505, 2.362, 2.263], [2.774, 0.704, 10.213], [9.01, 4.71, 5.361]], "O": [[9.449, 9.63, 0.904], [4.733, 4.924, 6.662], [1.478, 4.322, 6.235], [6.921, 9.285, 6.588], [2.793, 1.843, 4.034], [3.548, 6.734, 9.481], [4.124, 10.197, 5.725], [0.246, 2.841, 8.829], [3.555, 0.606, 8.51], [5.315, 2.548, 9.24], [5.878, 8.235, 1.514], [4.659, 8.562, 7.857], [9.815, 3.081, 4.935], [7.807, 0.699, 4.632], [5.962, 5.857, 3.109], [9.831, 9.693, 5.507], [10.243, 1.281, 3.498], [4.554, 0.261, 0.614], [6.168, 6.336, 8.278], [2.861, 2.483, 0.403], [3.652, 9.292, 2.961], [0.284, 6.798, 5.757], [1.895, 0.597, 1.651], [5.316, 3.411, 4.467], [2.731, 6.568, 7.055], [9.617, 4.389, 1.24], [0.985, 7.979, 8.526], [9.921, 2.053, 1.179], [1.888, 8.471, 0.633], [5.975, 9.043, 3.972], [3.347, 3.911, 8.69], [6.987, 0.08, 1.363], [8.841, 1.531, 7.048], [9.293, 4.983, 7.104], [9.27, 5.192, 3.568], [7.916, 2.935, 2.966], [3.72, 3.98, 2.058], [1.052, 0.306, 9.514], [5.813, 2.674, 1.147], [8.306, 7.021, 1.859], [4.812, 7.137, 5.46], [8.571, 7.285, 7.744], [6.789, 3.688, 7.515], [5.614, 1.603, 6.692], [8.562, 7.893, 4.276], [9.344, 9.848, 8.487], [7.4, 8.305, 9.83], [6.475, 0.247, 8.721], [0.876, 1.404, 6.348], [0.551, 9.201, 3.046], [0.929, 6.725, 2.949], [8.326, 4.704, 9.559], [7.969, 2.04, 9.717], [5.291, 1.073, 3.339], [2.285, 8.031, 4.689], [7.218, 5.451, 5.266], [3.339, 2.581, 6.311], [1.257, 3.648, 3.077], [0.872, 5.524, 8.779], [3.426, 6.824, 2.183], [5.207, 5.216, 0.318], [10.154, 7.188, 0.158], [3.219, 5.292, 4.332], [1.585, 5.492, 0.873]], "Ti": [[7.748, 8.644, 1.054], [2.122, 6.218, 5.515], [4.395, 3.654, 0.111], [4.678, 3.265, 7.479], [7.485, 9.34, 4.908], [4.841, 10.324, 7.586], [0.107, 0.426, 1.896], [2.15, 8.279, 2.41], [7.627, 5.271, 8.027], [2.456, 5.176, 2.534], [5.252, 9.958, 2.182], [1.665, 2.702, 5.313], [1.814, 6.787, 9.88], [7.856, 8.894, 8.159], [5.299, 5.263, 4.916], [10.085, 6.154, 1.581], [9.644, 3.203, 2.836], [9.424, 1.195, 5.277], [4.472, 6.783, 7.864], [9.315, 3.255, 10.124], [6.287, 1.251, 0.018], [4.138, 8.656, 4.761], [0.035, 8.301, 4.584]]}}, "run_times": ["melt and quench on the learned potential PET-MAD-S 1.6 (with VASP's single points, to correct its pressure), 6 runs (99 to 102 atoms): 6,420 to 7,849 s each on 4 vCPUs (AMD EPYC).", "r²SCAN+rVV10 relaxation in VASP, 6 runs (99 to 102 atoms): 521 to 1,984 s each on 16 vCPUs (AMD EPYC, Intel Xeon).", "r²SCAN response to a field in VASP, 4 runs (99 to 102 atoms): 1,082 to 2,338 s each on 16 vCPUs (AMD EPYC, Intel Xeon).", "r²SCAN+rVV10 force constants in VASP, 4 runs (99 to 102 atoms): 1,449 to 1,934 s each on 16 vCPUs (AMD EPYC).", "r²SCAN+rVV10 elastic constants in VASP, 6 runs (99 to 102 atoms): 1,575 to 4,226 s each on 16 vCPUs (AMD EPYC).", "HSE06 levels in VASP, 4 runs (99 to 102 atoms): 199 to 233 s each on 16 vCPUs (AMD EPYC, Intel Xeon).", "r²SCAN optical spectrum in VASP, 4 runs (99 to 102 atoms): 656 to 1,085 s each on 16 vCPUs (AMD EPYC, Intel Xeon)."]}